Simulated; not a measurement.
{"formula": "Au5Zn5Al", "space_group": "P-1", "property": "relaxed structure and formation energy", "method": {"name": "r²SCAN", "program": "our DFT code", "known_error": "On alloys and other crystals with few anions or none in our tests, it missed measured formation enthalpies by 0.05 eV per atom and volumes by 1.5% on average. Its competing phases and elements may have used any of our builds. Put on one zero, their energies agreed within 0.13 meV per atom in nine of ten, but about one magnetic run in fifty ended in another state."}, "notes": ["The values with spin–orbit coupling rest on a further run, with no atom moved. All the others leave it out. In our tests on six compounds, our DFT code and VASP differed by 0.01 eV per atom on average in the coupling's effect on the formation energy.", "The hull is built from a list of measured and predicted phases of these elements, in the same method. Most of those were relaxed by a learned potential and then loosely by DFT, which in a few left the potential's cell as it was.", "In our tests the cohesive energies of 22 transition metals missed by 0.4 eV per atom on average, and a compound carries its elements' errors in proportion.", "The states at the Fermi level are averaged over about 0.1 eV.", "A label such as Au1 counts that element's sites, in the structure's order.", "The formation energy is relative to fcc Au, hcp Zn and fcc Al.", "Our list of phases has no other structure of this formula, so none was compared."], "values": {"formation_energy_eV_per_atom": -0.194, "energy_above_hull_meV_per_atom": 75, "cohesive_energy_eV_per_atom": 2.75, "band_gap_eV": 0.0, "states_at_fermi_level_per_eV_per_atom": 0.23, "unenhanced_sommerfeld_coefficient_mJ_per_K2_per_mol_of_atoms": 0.55, "density_g_per_cm3": 12.34, "volume_Å3_per_atom": 16.38, "magnetic_order": "none", "formation_energy_with_spin_orbit_eV_per_atom": -0.206, "band_gap_with_spin_orbit_eV": 0.0, "states_at_fermi_level_with_spin_orbit_per_eV_per_atom": 0.24, "dimensions_of_bonding": 3, "is_polar": false, "nearest_neighbours_Å": {"Au–Zn": 2.57, "Au–Al": 2.63}, "neighbours": {"Au1": "2 Al at 2.66 Å, 6 Zn (2 at 2.75, 2 at 2.77 and 2 at 3.27 Å) and 4 Au (2 at 2.83 and 2 at 3.04 Å)", "Au2": "6 Zn (5 at 2.63 to 2.77 and 1 at 3.15 Å), 1 Al at 2.63 Å and 4 Au at 2.83 to 3.23 Å", "Au3": "6 Zn at 2.57 to 2.83 Å, 1 Al at 2.79 Å and 5 Au at 2.82 to 3.23 Å [distorted anticuboctahedron]", "Zn1": "6 Au (2 at 2.57, 2 at 2.76 and 2 at 3.27 Å), 2 Zn at 2.64 Å and 2 Al at 2.77 Å", "Zn2": "6 Au (5 at 2.61 to 2.78 and 1 at 3.15 Å), 4 Zn at 2.74 to 2.98 Å and 1 Al at 2.95 Å", "Zn3": "6 Au at 2.63 to 2.83 Å, 4 Zn at 2.64 to 2.96 Å and 1 Al at 3.03 Å", "Al": "6 Au (2 at 2.63, 2 at 2.66 and 2 at 2.79 Å) and 6 Zn (2 at 2.77, 2 at 2.95 and 2 at 3.03 Å)"}, "lowest_mixture_of_other_formulas": [{"formula": "AuZn", "space_group": "P2_13", "share_of_atoms": 0.545, "formation_energy_eV_per_atom": -0.232, "structure_is_by_analogy": true}, {"formula": "Au2Zn2Al", "space_group": "P2_1/m", "share_of_atoms": 0.455, "formation_energy_eV_per_atom": -0.313, "structure_is_from": "our own calculations"}], "energy_above_that_mixture_meV_per_atom": 75}, "structure": {"cell": {"a": 5.315, "b": 5.535, "c": 6.53, "alpha": 77.48, "beta": 83.84, "gamma": 74.18}, "sites": [["Au", "1a", 0, 0, 0], ["Au", "2i", 0.2205, 0.3695, 0.7264], ["Au", "2i", 0.3959, 0.8277, 0.655], ["Zn", "1e", 0.5, 0.5, 0], ["Zn", "2i", 0.1146, 0.1746, 0.3327], ["Zn", "2i", 0.2492, 0.6585, 0.3378], ["Al", "1d", 0.5, 0, 0]], "relaxed_in": "r²SCAN", "before_relaxation": {"source": "a calculated one from the Alexandria database", "space_group": "P-1", "cell": {"a": 5.401, "b": 5.506, "c": 6.667, "alpha": 77.89, "beta": 85.47, "gamma": 75.3}, "sites": [["Au", "1a", 0, 0, 0], ["Au", "2i", 0.2245, 0.3637, 0.7224], ["Au", "2i", 0.3946, 0.8305, 0.6561], ["Zn", "1e", 0.5, 0.5, 0], ["Zn", "2i", 0.112, 0.1772, 0.3337], ["Zn", "2i", 0.2513, 0.655, 0.336], ["Al", "1d", 0.5, 0, 0]]}}, "notes_on_the_results": {"notes": ["DFT reaches this structure both by itself and after a learned potential has taken the relaxation's first steps. No distortion of lower symmetry was looked for, except any that an order of spins or orbitals brings, so the crystal may be unstable against one.", "The AuZn in the mixture lies 10 meV per atom below a measured form, which is in space group Pm-3m (COD 1510322).", "No lower state came from starting with parallel spins."]}, "run_times": {"relaxation_and_ground_state": ["The learned potential PET-MAD, first guess at the structure, which DFT may not use (11 atoms): 12 s on 4 vCPUs (Intel Xeon).", "Our DFT code, r²SCAN single point, 2 runs (11 atoms, 60 k-points, spin-polarised): 38 to 39 s each on 4 vCPUs (Intel Xeon).", "Our DFT code, r²SCAN single point, 4 runs (11 atoms): from 7 s (196 k-points, light settings) to 17 s (196 k-points, spin-polarised, light settings) on 16 vCPUs, summing to 55 s.", "Our DFT code, r²SCAN relaxation, 4 runs (11 atoms): from 8 s (90 k-points, 6 steps) to 59 s (240 k-points, 10 steps) on 16 vCPUs, summing to 2.1 min.", "Our DFT code, r²SCAN single point with band energies (11 atoms, 280 k-points, bands at 664 k-points): 27 s on 16 vCPUs (Intel Xeon).", "Our DFT code, r²SCAN single point with density of states (11 atoms, 120 k-points, 960-point k-mesh for the density of states): 26 s on 16 vCPUs (Intel Xeon).", "Our DFT code, r²SCAN+SOC single point with density of states (11 atoms, 120 k-points, 960-point k-mesh for the density of states): 88 s on 16 vCPUs (Intel Xeon).", "Together these used 92 vCPU-minutes."]}}